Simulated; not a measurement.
{"formula": "Ba8PtAg2", "space_group": "C2/m", "property": "electric field gradients and quadrupole couplings", "method": {"name": "r²SCAN", "program": "our DFT code", "known_error": "In our tests on 74 crystals, 83 quadrupole couplings of various elements lay typically 10% from the measured ones, and within 25% four times in five, though small ones can be far off."}, "notes": ["The gradients are for atoms at rest. Vzz is the tensor's principal value of largest size. A coupling is the size of eQVzz/h, for the isotope's tabulated quadrupole moment Q (Stone, IAEA, INDC(NDS)-0833, 2021). A site's number counts its element's sites in the structure's order. The gradients are calculated with harder PAW data than usual, which can change the gradients at elements other than Pt by about a tenth.", "Spin–orbit coupling is left out, which can move the gradients at and beside Pt. In our tests it moved some heavy elements' by next to nothing, and Bi's in Bi₂Se₃ by over half.", "The gradient at Pt is what is left of large parts that cancel. In our repeats of gradients over 0.3 × 10²¹ V/m² that passed our other checks, our DFT code's and VASP's sizes differed by over a quarter at 3 of 36 sites of Pd and 12 of 55 of Pt."], "caution": "Some of these results are doubtful; see the notes after them.", "structure": {"cell": {"a": 14.268, "b": 10.336, "c": 7.967, "beta": 108.57}, "sites": [["Ba", "4i", 0.1313, 0, 0.7538], ["Ba", "4i", 0.4218, 0, 0.2331], ["Ba", "8j", 0.142, 0.2039, 0.2434], ["Pt", "2a", 0, 0, 0], ["Ag", "4i", 0.3139, 0, 0.5523]], "relaxed_in": "r²SCAN", "starting_structure": "a calculated one from the Alexandria database"}, "values": {"sites": {"Ba1": {"Vzz_1e21_V_per_m2": -7.38, "asymmetry": 0.3, "isotope": "137Ba", "quadrupole_coupling_size_MHz": 42.1, "highest_NQR_line_MHz": 21.4}, "Ba2": {"Vzz_1e21_V_per_m2": -3.54, "asymmetry": 0.04, "isotope": "137Ba", "quadrupole_coupling_size_MHz": 20.2, "highest_NQR_line_MHz": 10.1}, "Ba3": {"Vzz_1e21_V_per_m2": -5.2, "asymmetry": 0.91, "isotope": "137Ba", "quadrupole_coupling_size_MHz": 29.7, "highest_NQR_line_MHz": 16.8}, "Ag": {"Vzz_1e21_V_per_m2": -3.53, "asymmetry": 0.11}}}, "ground_state": {"method": "r²SCAN", "program": "our DFT code", "energy_above_hull_meV_per_atom": 29, "magnetic_order": "none"}, "notes_on_the_results": {"notes": ["By Löwdin's projections, Pt's d orbitals hold 9.15 electrons, and dxy + dx²−y² − (dxz + dyz)/2 − dz² is +0.01, with z along the axis of Vzz. These counts move charge from anions to cations, so they compare only between sites with like neighbours, and to about 0.03 electron. A positive imbalance makes Vzz more positive, but uneven p orbitals, which aren't counted, often outweigh it.", "At Ba1, Ba2, Ba3 and Ag, a coarser mesh of k-points may change the gradient by up to a quarter, or by 0.04 × 10²¹ V/m² where it is small.", "Where the asymmetry is near 1, Vzz's sign and axis say little."]}, "run_times": {"this_property": ["Our DFT code, r²SCAN single point with electric field gradients, 2 runs (11 atoms, 800 eV cutoff): 43 s (175 k-points) and 75 s (336 k-points) on 16 vCPUs (AMD EPYC).", "Our DFT code, r²SCAN single point (11 atoms, 175 k-points): 22 s on 16 vCPUs (AMD EPYC).", "Together these used 37 vCPU-minutes."]}}